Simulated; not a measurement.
{"formula": "Fe5Pd", "space_group": "Cmmm", "property": "Bader charges", "method": {"name": "r²SCAN, with Bader's analysis of the density", "program": "our DFT code", "known_error": "In our tests on over 100 crystals, our DFT code's and VASP's mean charges of an element differed by 0.01 e in the median, and by about 0.3 e at most, in perchlorates, where our DFT code's match a calculation with all the electrons."}, "notes": ["Sites are numbered by element in the order of the structure's list, and are given only where an element's atoms differ by 0.05 e or more.", "A Bader charge is not an oxidation state: in a salt it's usually smaller, and in an alloy it also counts how the atoms share the space.", "Our own script averages the atoms' charges, and gives any maximum of the density on a bond between two like atoms of a non-metal or metalloid to those atoms.", "Electrons between the atoms, as in an electride, count as an atom's unless the density has a maximum there.", "The remaining notes are on the crystal's structure and ground state.", "r²SCAN puts the magnetic metals Cr, Fe and Co too low in energy beside many of their compounds, so one that has been made can seem unstable, most of all where that element is among its competing phases.", "r²SCAN can give a metal moments that are too large, or that the real one lacks, and can choose the wrong order."], "values": {"mean_charges_e": {"Fe": 0.16, "Pd": -0.81}, "charges_of_unlike_sites_e": {"Fe1": 0.36, "Fe2": 0.06, "Fe3": 0.16}, "mean_basin_volumes_Å3": {"Fe": 11.7, "Pd": 16.4}}, "structure": {"cell": {"a": 2.973, "b": 12.293, "c": 4.112}, "sites": [["Fe", "2a", 0, 0, 0], ["Fe", "4i", 0, 0.332, 0], ["Fe", "4j", 0, 0.1717, 0.5], ["Pd", "2c", 0.5, 0, 0.5]], "relaxed_in": "r²SCAN", "starting_structure": "a calculated one from the Alexandria database"}, "ground_state": {"method": "r²SCAN", "program": "our DFT code", "energy_above_hull_meV_per_atom": 29, "magnetic_order": "ferromagnetic"}, "run_times": {"this_property": ["Our DFT code, r²SCAN single point with Bader charges (6 atoms, 1,120 k-points, spin-polarised): 80 s on 4 vCPUs (AMD EPYC)."]}}